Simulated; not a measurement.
{"formula": "TiCr6P4", "space_group": "P-6m2", "property": "a calculation that gave no result", "of": {"calculation": "magnetocrystalline anisotropy", "settings": {"functional": "r2SCAN", "self-consistent": false}}, "method": {"name": "magnetocrystalline anisotropy, for the crystal as relaxed in r²SCAN", "program": "dft"}, "notes": ["The remaining notes are on the crystal's structure and ground state.", "r²SCAN puts the magnetic metals Cr, Fe and Co too low in energy beside many of their compounds, so one that has been made can seem unstable, most of all where that element is among its competing phases.", "r²SCAN can give a metal moments that are too large, or that the real one lacks, and can choose the wrong order."], "caution": "The crystal's structure or ground state is in some doubt; see the notes after the results.", "structure": {"cell": {"a": 7.079, "c": 3.208}, "sites": [["Ti", "1a", 0, 0, 0], ["Cr", "3j", 0.5389, 0.4611, 0], ["Cr", "3k", 0.1984, 0.8016, 0.5], ["P", "1c", "1/3", "2/3", 0], ["P", "3k", 0.8278, 0.1722, 0.5]], "relaxed_in": "r²SCAN", "starting_structure": "a calculated one, made by putting other elements into a structure from the Materials Project or the Crystallography Open Database and relaxing it with the learned potential PET-OMat"}, "ground_state": {"method": "r²SCAN", "program": "dft", "energy_above_hull_meV_per_atom": 51, "magnetic_order": "antiferromagnetic"}, "notes_on_the_results": {"notes": ["The anisotropy is not settled, since the spins' response to spin–orbit coupling comes out unstable. An unstable response may be the method's fault, or the calculated collinear order may be no minimum.", "The remaining notes are on the crystal's structure and ground state.", "In its magnetic order, a distortion strains the crystal by up to 0.4% and shifts atoms by up to 0.10 Å, which is averaged out in the structure that is given."]}, "run_times": {"this_calculation": ["r²SCAN single point with force-theorem magnetic anisotropy, stopped by an error, 3 runs (22 atoms, 126 k-points, spin-polarised): 2.4 to 3.8 min each on 16 vCPUs (AMD EPYC), summing to 8.9 min."]}}